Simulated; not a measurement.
{"formula": "CdSO4", "space_group": "Pmn2_1", "property": "an error bar on a formation energy", "method": {"name": "BEEF-vdW's ensemble, starting from the crystal as relaxed in r²SCAN", "program": "VASP 6.6.1", "settings": {"compare": "elements"}, "run_in": "BEEF-vdW", "as_run": ["Energies in BEEF-vdW, by VASP. Each spread is one standard deviation over its ensemble of functionals, with the structures and densities held.", "The crystal was relaxed again in BEEF-vdW, and its volume grew by 8.4%."], "by_quantity": ["formation energy: BEEF-vdW, with its ensemble's spread"], "in_general": "The crystal, its elements and competing phases are relaxed in BEEF-vdW, which has an ensemble of variants (Wellendorff et al., 2012). All variants are GGAs with the same dispersion, so their spread misses shared errors. Of our 124 nonmagnetic compounds, 65% had a measured enthalpy within one spread. BEEF-vdW's formation enthalpies averaged 0.18 eV per atom too shallow for insulators, 0.12 for carbides, nitrides and borides, and about right for intermetallics. VASP gives the energies, their parts, forces and stresses, and ASE makes the ensemble's members from the parts. Our own scripts step the structures to their minima, take differences between phases, and work out the members' spread and shares.", "caveats": ["This is the usual orthorhombic CdSO₄. We have no sound structure of the trigonal form that has also been reported."]}, "notes": ["Energies in BEEF-vdW, by VASP. Each spread is one standard deviation over its ensemble of functionals, with the structures and densities held.", "It wasn't set against any competing phase."], "caution": "Some of these results are doubtful; see the notes after them.", "structure": {"cell": {"a": 6.578, "b": 4.712, "c": 4.741}, "sites": [["Cd", "2a", 0, 0.1389, 0], ["S", "2a", 0, 0.666, 0.478], ["O", "2a", 0, 0.3593, 0.4181], ["O", "2a", 0, 0.7005, 0.7879], ["O", "4b", 0.1796, 0.8066, 0.3478]], "relaxed_in": "r²SCAN", "starting_structure": "a measured one from the Crystallography Open Database"}, "values": {"formation_energy_in_BEEF-vdW_in_eV_per_atom": "-1.345 (relaxed again to a volume 8% larger than its ground state's)", "spread_of_the_formation_energy_over_BEEF-vdW's_ensemble_in_eV_per_atom": "0.146 (relaxed again to a volume 8% larger than its ground state's)"}, "notes_on_the_results": {"notes": ["The crystal was relaxed again in BEEF-vdW, and its volume grew by 8.4%.", "Formation energy: −1.345 eV per atom, with a spread of 0.146, from hcp Cd (space group P6_3/mmc), orthorhombic S₈ (space group Fddd) and O₂ molecules.", "In BEEF-vdW the crystal relaxed again to a volume 8% larger than its ground state's. So a difference from a value for the ground state's structure may be partly the structure's."], "on_the_method": {"uncertainty_of_the_calculation": {"formation energy": "0.15 eV per atom"}}}, "run_times": {"this_calculation": ["VASP, BEEF-vdW single point, 2 runs (12 atoms): 29 s (36 k-points, light settings) and 95 s (144 k-points) on 16 vCPUs (AMD EPYC).", "The learned potential PET-OMat, finite-difference Hessian to precondition DFT's relaxation (12 atoms): 12 s on 4 vCPUs (Intel Xeon).", "VASP, BEEF-vdW relaxation (12 atoms, 36 k-points, 5 steps): 2.1 min on 16 vCPUs (Intel Xeon).", "VASP, BEEF-vdW single point with its error ensemble, 3 runs: from 50 s (2 atoms, 2,890 k-points) to 4.4 min (2 atoms, 1 k-point, spin-polarised) on 16 vCPUs (AMD EPYC), summing to 7.2 min.", "VASP, BEEF-vdW single point with its error ensemble (32 atoms, 32 k-points): 2.8 min on 32 vCPUs (AMD EPYC).", "Together these used 4.5 vCPU-hours."]}}